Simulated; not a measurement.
{"formula": "PdCu3", "space_group": "Pm-3m", "property": "electron–phonon coupling and superconductivity", "method": {"name": "Harmonic phonons and their coupling to the electrons by linear response in r²SCAN, without spin–orbit coupling, and then the isotropic Eliashberg equations, with an assumed μ* of 0.13, the conventional value (arXiv:cond-mat/9604124), which we take at the phonons' root mean square energy", "program": "dft", "known_error": "In our tests on 39 superconductors it gave 0.3 to 5.5 times the measured transition temperature, and typically 1.3 times, on 20 its λ was typically 1.5 times the value inferred from experiment, and a few metals that hardly superconduct, or don't, got transitions of up to 12 K."}, "notes": ["The mesh of phonons stands for a supercell 13 Å wide. The electrons' smearing of 0.4 eV, with which the phonons were calculated, can hide a weak charge-density wave. For the sums over the Fermi surface, the phonons and their coupling were interpolated onto a much denser mesh.", "A transition temperature of zero means that none was found down to 0.1 K."], "caution": "Some of these results are doubtful; see the notes after them.", "values": {"electron_phonon_coupling_lambda": 0.13, "lambda_by_the_element_that_moves": {"Pd": 0.03, "Cu": 0.1}, "three_lowest_branches_share_of_lambda_percent": 35, "most_strongly_coupled_share_of_the_zone_that_gives_half_of_lambda_percent": 40, "superconducting_temperature_K": 0.0, "superconducting_temperature_at_other_mu_star_K": {"0.10": 0, "0.16": 0}, "superconducting_temperature_anisotropic_K": 0.0, "sommerfeld_coefficient_with_phonon_enhancement_mJ_per_K2_per_mol_of_formula_units": 4.1, "states_of_both_spins_at_fermi_level_per_eV_per_atom": 0.39, "plasma_energy_eV": 7.2, "root_mean_square_fermi_speed_1e6_m_per_s": 0.8, "coupling_weighted_logarithmic_mean_phonon_energy_meV": 16, "coupling_weighted_root_mean_square_phonon_energy_meV": 20, "lambda_times_mean_square_phonon_energy_meV2": 48, "phonon_energy_below_which_half_of_lambda_lies_meV": 18, "highest_phonon_energy_meV": 32}, "measured": ["Measured on Cu3Pd (disordered fcc (A1), Fm-3m): Sommerfeld coefficient 0.77 mJ/(K²·mol of atoms)."], "structure": {"cell": {"a": 3.673}, "sites": [["Pd", "1a", 0, 0, 0], ["Cu", "3c", 0, 0.5, 0.5]], "relaxed_in": "r²SCAN", "starting_structure": "a measured one from the Crystallography Open Database"}, "ground_state": {"method": "r²SCAN", "program": "dft", "energy_above_hull_meV_per_atom": 0, "magnetic_order": "none"}, "notes_on_the_results": {"notes": ["The density of states is averaged over much less than 0.1 eV, and a mean over that range differs from it.", "With an eighth of the points on the mesh for the Fermi surface, λ comes out 10% lower. That is usually mostly the coarser mesh's own error, and no error bar. The full mesh's density of states is within 3% of the converged one. The phonons' own mesh wasn't refined."]}, "run_times": {"this_property": ["r²SCAN single point (4 atoms, 256 k-points): 2 s on 4 vCPUs (AMD EPYC 9R45).", "r²SCAN relaxation, 2 runs (4 atoms): 7 s (4,394 k-points, 3 steps) and 8 s (686 k-points, 2 steps) on 4 vCPUs (AMD EPYC).", "r²SCAN DFPT electron–phonon coupling with its ground state, Boltzmann resistivity and Eliashberg equations (4 atoms, 864 k-points, 32-point q-mesh, 16,384-point fine k- and q-mesh): 21 min on 16 vCPUs (AMD EPYC).", "Together these used 5.5 vCPU-hours."]}}